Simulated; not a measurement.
{"formula": "CsHgSbTe3", "space_group": "Cmc2_1", "property": "refractive index and optical absorption", "method": {"name": "r²SCAN+rVV10 by independent particles, moved to HSE06's gap, without excitons, local fields, phonons or spin–orbit coupling", "program": "dft", "known_error": "In our tests on 54 crystals with direct gaps over 1.2 eV, it missed the refractive index measured below the gap by 3% on average, while Abbe numbers were about a quarter too high, and absorption near the edge was often only half the measured."}, "notes": ["If p, d or f levels of Hg, Sb and Te form a band edge, spin–orbit coupling mixes them, which can shrink the spread between polarisations.", "Coordinates of k are in the reciprocal axes of the conventional cell.", "The remaining notes are on the crystal's structure and ground state.", "Without spin–orbit coupling, a narrow gap in r²SCAN+rVV10 of a compound of Sb, Te, Hg or Tl can be too wide as well as too narrow."], "caution": "Some of these results are doubtful; see the notes after them.", "values": {"refractive_index_at_long_wavelengths": 3.52, "electronic_permittivity": 12.5, "refractive_index_at_589_nm": 4.25, "refractive_index_at_589_nm_by_polarisation": {"along a": 4.93, "along b": 3.97, "along c": 3.85}, "birefringence_at_long_wavelengths": 0.884, "birefringence_at_589_nm": 1.08, "abbe_number": null, "onset_of_direct_absorption_at_1_per_μm_eV": 1.05, "onset_above_band_gap_eV": 0.32, "onset_of_direct_absorption_at_10_per_μm_eV": 1.88, "direct_absorption_at_589_nm_per_μm": 17, "efficiency_of_an_ideal_solar_cell_0.5_μm_thick_by_direct_absorption_percent": 18.5}, "structure": {"cell": {"a": 4.517, "b": 16.417, "c": 11.837}, "sites": [["Cs", "4a", 0, 0.2514, 0], ["Hg", "4a", 0, 0.4469, 0.4952], ["Sb", "4a", 0, 0.0058, 0.7424], ["Te", "4a", 0, 0.0584, 0.5076], ["Te", "4a", 0, 0.3695, 0.2858], ["Te", "4a", 0, 0.376, 0.7115]], "relaxed_in": "r²SCAN+rVV10", "starting_structure": "a calculated one, made by putting other elements into a structure from the Materials Project or the Crystallography Open Database and relaxing it with the learned potential PET-OMat"}, "ground_state": {"method": "r²SCAN+rVV10", "program": "dft", "energy_above_hull_meV_per_atom": 0, "magnetic_order": "none"}, "notes_on_the_results": {"notes": ["Every transition is moved up by 0.29 eV, which makes the least direct gap 1.04 eV, as in HSE06. The band gap in HSE06 is 0.73 eV, and without phonons nothing is absorbed between the two.", "The transition across r²SCAN+rVV10's least direct gap, at a point near k = (0.21, 0.07, 0), is allowed: its Kane energy 2|p|²/m is 1.48 eV, as a mean over polarisations (0.00 along a, 0.00 along b and 4.4 along c).", "Some polarisation reaches 1 per μm at 1.04 eV, and at 2.03 eV all of them do, a spread of 0.99 eV. By axis, it is first reached at 1.82 eV along a, 2.03 eV along b and 1.04 eV along c.", "Up to 8 eV, the mean ε₂, smoothed by 0.1 eV, has peaks of 5.2 at 1.3 eV, 18 at 2.6 eV, 20 at 3.4 eV and 5.9 at 6.1 eV.", "Light of 589 nm lies above the direct gap, so the index there is the real part of a complex one, which we haven't tested and which can change fast with the wavelength. The mean index rises by 0.1818 from 656 to 486 nm, for an Abbe number of 17.9, which doesn't count, since the crystal absorbs at or near those wavelengths.", "The mean indices, the absorption, its onsets and the efficiency are from n and k averaged over the three principal polarisations, whose permittivities are the eigenvalues of the complex tensor. The electronic permittivity is the mean of those eigenvalues in the static limit, and so needn't be the mean index squared. At 589 nm the three polarisations have indices of 3.85, 3.97 and 4.93, and coefficients 4πk/λ of 41, 2.4 and 6.6 per μm. Where the polarisations differ much, a real film or powder can be far from their mean, depending on its grains' size and orientation.", "Sunlight (AM1.5G) offers 59.2 mA/cm² above the band gap of 0.73 eV, of which a film 500 nm thick on a mirror, with no reflection at its front, absorbs 45.6 by direct transitions. With only the radiative loss of a perfect absorber with that gap, a film's efficiency would be 18.5%.", "Spin–orbit coupling, which is left out, narrows the least direct gap by 0.09 eV, and may move the onsets by as much.", "The onsets share the error of HSE06's gap. In our tests on 27 semiconductors to which it gave under 1 eV, HSE06 missed the measured gap by 0.2 eV on average."]}, "run_times": {"this_property": ["HSE06 single point with band energies (12 atoms, 48 k-points, bands at 4 k-points): 34 s on 32 vCPUs (AMD EPYC).", "r²SCAN+rVV10 single point with independent-particle optics (12 atoms, 96 k-points, 167 bands, k·p interpolation between the k-points): 3.7 min on 4 vCPUs (Intel Xeon).", "r²SCAN+rVV10 single point with independent-particle optics (12 atoms, 96 k-points, 1 k-point for the optics, 21 empty bands): 1.8 min on 4 vCPUs (Intel Xeon).", "Together these used 40 vCPU-minutes."]}}